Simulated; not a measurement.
{"material": "Fm-3m CoSi₂(110) on P2₁3 CoSi(110)", "family": "joints between two conductors", "design": {"substrate": "CoSi", "film": "CoSi2", "fit": 1}, "method": "One abrupt interface between two stoichiometric slabs in vacuum, at 0 K, with the film strained to the substrate. Indices are on the axes of each space group's standard setting. Each crystal was relaxed beforehand in r²SCAN+rVV10 in VASP. The learned potential PET-MAD ranked its faces and endings, and with D3 chose the arrangement, and but for magnetic metals and some other magnets set the film's thinning and inner displacements and each slab's far face, which DFT holds as they are. r²SCAN+rVV10 in our DFT code (PAW, 480 eV, dipole correction) relaxed up to 6 Å on each side of the interface, and the same atoms of each slab alone, for up to three pairs of endings. The values are those of the pair with the highest work of separation less the cost of its two cuts, which is the potential's less what the bare slabs gain in DFT.", "check_against_measurements": {"summary": "The works were compared with published values for 30 pairs. The 6 pairs of solid elements, whose values rest on estimated surface energies, were 0.27 J/m² off (root mean square), but the 24 of a metal on a carbide, nitride or boride, mostly measured as liquid drops and then raised by 28% (the median by which the solid metals' calculated surface energies exceed their liquids' measured surface tensions), were 1.3 J/m² too high on average, and their differences hardly beat predicting none (1.15 against 1.26 J/m²). The work functions of 41 faces, nearly all of elements, were 0.31 eV off, and 0.11 eV too low on average. Works between other compounds, and the distance, are unchecked. About a fifth of the library was added after this comparison: most of its magnets, ordered alloys and semimetals, every crystal of over 24 atoms, and those with Pr, Nd or a noble gas.", "properties": {"work of separation": {"bar": "missed, with an error in a change of 1.18 J/m², against a bar of 0.45 and 1.44 for predicting no change", "least_change_taken_as_resolved": "1.45 J/m²"}, "contact potential": {"bar": "missed, with an error in a change of 0.41 eV, against a bar of 0.30 and 0.82 for predicting no change", "least_change_taken_as_resolved": "0.45 eV"}}}, "warnings": ["Nothing tests how far the two crystals would react in time, or whether this interface could be grown. Other faces, endings or oxygen contents can give very different values."], "substrate": {"formula": "CoSi", "space_group": "P2_13", "lattice_lengths_A": [4.376, 4.376, 4.376], "face": "(110)", "cells_in_the_ending": 1, "outer_planes_before_relaxing": "Si, CoSi at 0.6 Å, Co₂ at 1.4 Å, CoSi at 2.1 Å", "on_the_relaxed_bare_face": "each element's outermost atom lies at a depth of 0.0 Å for Si and 0.6 Å for Co", "bare_work_function_eV": 5.1}, "film": {"formula": "CoSi2", "space_group": "Fm-3m", "lattice_lengths_A": [5.308, 5.308, 5.308], "face": "(110)", "cells_in_the_ending": 1, "outer_planes_before_relaxing": "CoSi₂, CoSi₂ at 1.9 Å", "on_the_relaxed_bare_face": "each element's outermost atom lies at a depth of 0.0 Å for Co and 0.1 Å for Si", "note": "The lattice lengths are the unstrained crystal's, and the bare levels the strained film's.", "bare_work_function_eV": 5.01}, "fit": "4 cells of CoSi₂(110) on 3 of CoSi(110), with [1-10] along [1-11], in 81.2 Å² and 180 atoms; the film is strained by +1.0% and +1.0% in the plane and −0.9% along its normal", "values": {"work_of_separation_J_per_m2": 2.87, "shortest_distance_across_A": 2.23, "contact_potential_eV": -0.1}, "standard_errors": {}, "definitions": {"work_of_separation_J_per_m2": "The energy to part the interface into two relaxed slabs, with the film still strained.", "shortest_distance_across_A": "The shortest distance between an atom of the substrate and one of the film.", "contact_potential_eV": "The film's work function less the substrate's, on the bare faces that join."}, "search": ["the learned potential PET-MAD, with D3's dispersion, relaxed 32 placings, and has a work of separation of 3.01 J/m² for this one", "CoSi ends, before relaxing and in one cell of its face, in Si, CoSi at 0.6 Å, Co₂ at 1.4 Å, CoSi at 2.1 Å", "CoSi₂ ends, before relaxing and in one cell of its face, in CoSi₂, CoSi₂ at 1.9 Å"], "other_endings": [], "bonding": "shortest distance across 2.23 Å (Si–Si, the film's atom first); contacts within 1.17 times their covalent radii and 0.7 Å of both atoms' shortest: Si–Si 7.4 per nm² at 2.23–2.56 Å, Co–Si 7.4 per nm² at 2.25–2.53 Å, Si–Co 7.4 per nm² at 2.27–2.65 Å, Co–Co 8.6 per nm² at 2.52–2.90 Å", "structure": {"cell_A": [[4.376, 6.188, 0.0], [-8.752, 6.188, 0.0], [0.0, 0.0, 38.4]], "symbols": "Si Co Si Co Co Co Si Si Si Co Si Co Co Co Si Si Si Co Si Co Co Co Si Si Si Co Si Co Co Co Si Si Si Co Si Co Co Co Si Si Si Co Si Co Co Co Si Si Si Co Si Co Co Co Si Si Si Co Si Co Co Co Si Si Si Co Si Co Co Co Si Si Si Co Si Co Co Co Si Si Si Co Si Co Co Co Si Si Si Co Si Co Co Co Si Si Co Si Si Co Si Si Co Si Si Co Si Si Co Si Si Co Si Si Co Si Si Co Si Si Co Si Si Co Si Si Co Si Si Co Si Si Co Si Si Co Si Si Co Si Si Co Si Si Co Si Si Co Si Si Co Si Si Co Si Si Co Si Si Co Si Si Co Si Si Co Si Si Co Si Si Co Si Si Co Si Si Co Si Si", "substrate_atoms": 96, "positions_from_the_learned_potential_A": [[-1.73, 6.06, 7.05], [-3.89, 11.71, 7.62], [-2.64, 9.84, 7.61], [-0.49, 9.35, 8.26], [-2.63, 7.71, 8.44], [-6.1, 5.31, 9.18], [-0.4, 7.2, 8.94], [-3.97, 10.84, 9.69], [-1.78, 9.26, 10.06], [-3.91, 8.62, 10.65], [-2.6, 6.78, 10.63], [-0.47, 6.19, 11.3], [-2.65, 10.83, 11.55], [-1.72, 8.39, 12.19], [-4.79, 4.06, 12.18], [-3.97, 7.74, 12.75], [-1.78, 6.19, 13.14], [-3.9, 11.72, 13.72], [-2.6, 9.86, 13.73], [-0.47, 9.3, 14.35], [-2.66, 7.74, 14.61], [-6.1, 5.31, 15.3], [-0.43, 7.16, 15.22], [-3.94, 10.85, 15.87], [-1.77, 9.34, 16.21], [-3.9, 8.65, 16.74], [-2.6, 6.75, 16.88], [-0.47, 6.19, 17.35], [-2.62, 10.82, 17.82], [-1.66, 8.42, 18.29], [-4.69, 4.09, 18.42], [-3.76, 8.04, 18.84], [-6.1, 6.06, 7.05], [0.48, 5.53, 7.62], [1.74, 3.65, 7.61], [-4.86, 9.35, 8.26], [-7.01, 7.71, 8.44], [2.65, 5.31, 9.18], [-4.78, 7.2, 8.94], [0.41, 4.65, 9.69], [-6.16, 9.26, 10.06], [0.47, 2.43, 10.65], [-6.97, 6.78, 10.63], [-4.84, 6.19, 11.3], [1.73, 4.64, 11.55], [-6.1, 8.39, 12.19], [-4.79, 10.25, 12.18], [0.41, 1.55, 12.75], [-6.15, 6.19, 13.14], [0.46, 5.54, 13.7], [1.78, 3.66, 13.72], [-4.83, 9.28, 14.37], [-7.03, 7.72, 14.62], [2.67, 5.28, 15.21], [-4.78, 7.15, 15.29], [0.41, 4.65, 15.79], [-6.18, 9.23, 16.22], [0.43, 2.4, 16.76], [-6.97, 6.71, 16.94], [-4.79, 6.25, 17.62], [1.71, 4.59, 17.55], [-6.24, 8.33, 18.4], [-4.91, 10.22, 18.23], [0.26, 1.47, 18.81], [2.65, 6.06, 7.05], [-3.89, 5.53, 7.62], [-2.64, 3.65, 7.61], [-0.49, 3.16, 8.26], [1.75, 7.71, 8.44], [-1.72, 5.31, 9.18], [-0.4, 1.01, 8.94], [-3.97, 4.65, 9.69], [-1.78, 3.07, 10.06], [0.47, 8.62, 10.65], [1.78, 6.78, 10.63], [3.91, 6.19, 11.3], [-2.65, 4.64, 11.55], [-1.72, 2.2, 12.19], [-0.41, 4.06, 12.18], [0.41, 7.74, 12.75], [2.6, 6.19, 13.14], [-3.92, 5.54, 13.74], [-2.61, 3.68, 13.72], [-0.46, 3.09, 14.36], [1.73, 7.74, 14.59], [-1.76, 5.29, 15.25], [-0.41, 0.94, 15.24], [-3.97, 4.69, 15.89], [-1.78, 3.12, 16.2], [0.46, 8.67, 16.68], [1.78, 6.73, 16.78], [3.86, 6.12, 17.43], [-2.65, 4.66, 17.75], [-1.74, 2.17, 18.3], [-0.38, 4.12, 18.22], [0.46, 7.73, 18.64], [-5.03, 9.43, 31.35], [-2.92, 10.26, 31.29], [-0.59, 8.61, 31.29], [-1.75, 9.43, 29.53], [-1.76, 7.11, 29.54], [-3.93, 8.65, 29.54], [-5.04, 9.43, 27.69], [-2.86, 10.21, 27.66], [-0.64, 8.65, 27.66], [-1.75, 9.43, 25.82], [-1.76, 7.12, 25.82], [-3.93, 8.65, 25.82], [-5.05, 9.42, 24.0], [-2.88, 10.22, 24.0], [-0.66, 8.65, 23.98], [-1.81, 9.45, 22.13], [-1.76, 7.09, 22.1], [-3.93, 8.62, 22.19], [-4.97, 9.36, 20.32], [-2.8, 10.19, 20.15], [-0.75, 8.68, 20.44], [-0.66, 6.34, 31.35], [1.46, 7.16, 31.29], [3.79, 5.51, 31.29], [2.62, 6.34, 29.53], [2.62, 4.02, 29.54], [0.44, 5.56, 29.54], [-0.66, 6.33, 27.69], [1.52, 7.12, 27.66], [3.73, 5.55, 27.66], [2.63, 6.34, 25.82], [2.61, 4.02, 25.82], [0.45, 5.56, 25.82], [-0.65, 6.35, 23.93], [1.52, 7.11, 23.98], [3.75, 5.55, 24.0], [2.68, 6.33, 22.08], [2.65, 4.03, 22.18], [0.44, 5.6, 22.06], [-0.66, 6.39, 20.1], [1.84, 7.2, 20.31], [3.8, 5.47, 20.29], [-7.22, 6.34, 31.35], [-5.11, 7.16, 31.29], [-2.77, 5.51, 31.29], [-3.94, 6.34, 29.53], [-3.95, 4.02, 29.54], [-6.12, 5.56, 29.54], [-7.22, 6.33, 27.69], [-5.05, 7.12, 27.66], [-2.83, 5.55, 27.66], [-3.94, 6.34, 25.82], [-3.95, 4.02, 25.82], [-6.12, 5.56, 25.82], [-7.21, 6.34, 23.95], [-5.03, 7.11, 23.97], [-2.83, 5.55, 23.98], [-3.93, 6.29, 22.08], [-3.96, 4.02, 22.12], [-6.14, 5.53, 22.12], [-7.21, 6.34, 20.11], [-5.12, 7.01, 20.35], [-2.83, 5.61, 20.17], [-2.85, 3.24, 31.35], [-0.73, 4.07, 31.29], [1.6, 2.42, 31.29], [0.43, 3.24, 29.53], [0.43, 0.93, 29.54], [-1.75, 2.46, 29.54], [-2.85, 3.24, 27.69], [-0.67, 4.02, 27.66], [1.54, 2.46, 27.66], [0.44, 3.24, 25.82], [0.43, 0.93, 25.82], [-1.74, 2.46, 25.82], [-2.86, 3.23, 23.96], [-0.67, 4.04, 24.0], [1.54, 2.46, 23.99], [0.41, 3.26, 22.12], [0.48, 0.91, 22.11], [-1.78, 2.49, 22.15], [-3.01, 3.34, 20.13], [-0.81, 4.04, 20.46], [1.65, 2.51, 20.48]], "relaxed_positions_A": [[-1.73, 6.06, 7.05], [-3.89, 11.71, 7.62], [-2.64, 9.84, 7.61], [-0.49, 9.35, 8.26], [-2.63, 7.71, 8.44], [-6.1, 5.31, 9.18], [-0.4, 7.2, 8.94], [-3.97, 10.84, 9.69], [-1.78, 9.26, 10.06], [-3.91, 8.62, 10.65], [-2.6, 6.78, 10.63], [-0.47, 6.19, 11.3], [-2.65, 10.83, 11.55], [-1.72, 8.39, 12.19], [-4.79, 4.06, 12.18], [-3.97, 7.74, 12.75], [-1.78, 6.19, 13.14], [-3.9, 11.72, 13.73], [-2.6, 9.86, 13.74], [-0.47, 9.29, 14.36], [-2.66, 7.73, 14.63], [-6.11, 5.3, 15.33], [-0.43, 7.16, 15.24], [-3.95, 10.85, 15.88], [-1.77, 9.32, 16.24], [-3.9, 8.66, 16.77], [-2.61, 6.75, 16.89], [-0.47, 6.19, 17.38], [-2.64, 10.8, 17.86], [-1.66, 8.41, 18.35], [-4.71, 4.09, 18.43], [-3.78, 8.06, 18.86], [-6.1, 6.06, 7.05], [0.48, 5.53, 7.62], [1.74, 3.65, 7.61], [-4.86, 9.35, 8.26], [-7.01, 7.71, 8.44], [2.65, 5.31, 9.18], [-4.78, 7.2, 8.94], [0.41, 4.65, 9.69], [-6.16, 9.26, 10.06], [0.47, 2.43, 10.65], [-6.97, 6.78, 10.63], [-4.84, 6.19, 11.3], [1.73, 4.64, 11.55], [-6.1, 8.39, 12.19], [-4.79, 10.25, 12.18], [0.41, 1.55, 12.75], [-6.15, 6.19, 13.14], [0.45, 5.55, 13.71], [1.77, 3.66, 13.73], [-4.83, 9.28, 14.38], [-7.02, 7.72, 14.64], [2.65, 5.27, 15.22], [-4.79, 7.15, 15.3], [0.41, 4.66, 15.8], [-6.18, 9.23, 16.24], [0.42, 2.41, 16.8], [-6.97, 6.72, 16.94], [-4.8, 6.25, 17.63], [1.7, 4.59, 17.59], [-6.24, 8.33, 18.45], [-4.92, 10.24, 18.28], [0.27, 1.41, 18.84], [2.65, 6.06, 7.05], [-3.89, 5.53, 7.62], [-2.64, 3.65, 7.61], [-0.49, 3.16, 8.26], [1.75, 7.71, 8.44], [-1.72, 5.31, 9.18], [-0.4, 1.01, 8.94], [-3.97, 4.65, 9.69], [-1.78, 3.07, 10.06], [0.47, 8.62, 10.65], [1.78, 6.78, 10.63], [3.91, 6.19, 11.3], [-2.65, 4.64, 11.55], [-1.72, 2.2, 12.19], [-0.41, 4.06, 12.18], [0.41, 7.74, 12.75], [2.6, 6.19, 13.14], [-3.92, 5.55, 13.75], [-2.61, 3.68, 13.74], [-0.46, 3.09, 14.37], [1.73, 7.73, 14.62], [-1.76, 5.29, 15.28], [-0.41, 0.95, 15.26], [-3.97, 4.68, 15.9], [-1.78, 3.11, 16.23], [0.45, 8.68, 16.72], [1.78, 6.74, 16.8], [3.86, 6.12, 17.43], [-2.66, 4.64, 17.77], [-1.73, 2.17, 18.38], [-0.39, 4.13, 18.24], [0.47, 7.73, 18.66], [-5.03, 9.44, 31.44], [-2.91, 10.26, 31.38], [-0.58, 8.62, 31.38], [-1.74, 9.44, 29.62], [-1.75, 7.12, 29.62], [-3.92, 8.66, 29.62], [-5.03, 9.44, 27.77], [-2.85, 10.22, 27.75], [-0.63, 8.65, 27.75], [-1.74, 9.44, 25.91], [-1.75, 7.13, 25.91], [-3.92, 8.66, 25.91], [-5.04, 9.44, 24.07], [-2.87, 10.23, 24.07], [-0.64, 8.66, 24.05], [-1.79, 9.45, 22.2], [-1.73, 7.09, 22.17], [-3.92, 8.64, 22.27], [-4.95, 9.36, 20.39], [-2.8, 10.18, 20.21], [-0.74, 8.69, 20.49], [-0.65, 6.35, 31.44], [1.47, 7.17, 31.38], [3.8, 5.52, 31.38], [2.63, 6.34, 29.62], [2.63, 4.03, 29.62], [0.45, 5.57, 29.62], [-0.65, 6.34, 27.77], [1.53, 7.13, 27.75], [3.74, 5.56, 27.75], [2.63, 6.35, 25.91], [2.62, 4.03, 25.91], [0.46, 5.56, 25.91], [-0.64, 6.35, 24.01], [1.54, 7.11, 24.05], [3.74, 5.57, 24.06], [2.67, 6.34, 22.13], [2.64, 4.03, 22.25], [0.45, 5.61, 22.13], [-0.63, 6.4, 20.15], [1.79, 7.22, 20.39], [3.83, 5.47, 20.41], [-7.21, 6.35, 31.44], [-5.1, 7.17, 31.38], [-2.76, 5.52, 31.38], [-3.93, 6.34, 29.62], [-3.94, 4.03, 29.62], [-6.11, 5.57, 29.62], [-7.21, 6.34, 27.77], [-5.04, 7.13, 27.75], [-2.82, 5.56, 27.75], [-3.93, 6.35, 25.91], [-3.94, 4.03, 25.91], [-6.11, 5.56, 25.91], [-7.21, 6.35, 24.03], [-5.03, 7.12, 24.04], [-2.82, 5.56, 24.05], [-3.91, 6.31, 22.14], [-3.94, 4.03, 22.19], [-6.14, 5.54, 22.19], [-7.21, 6.33, 20.19], [-5.11, 7.01, 20.4], [-2.81, 5.64, 20.22], [-2.84, 3.25, 31.44], [-0.72, 4.08, 31.38], [1.61, 2.43, 31.38], [0.44, 3.25, 29.62], [0.44, 0.93, 29.62], [-1.74, 2.47, 29.62], [-2.84, 3.25, 27.77], [-0.66, 4.03, 27.75], [1.55, 2.47, 27.75], [0.45, 3.25, 25.91], [0.43, 0.94, 25.91], [-1.73, 2.47, 25.91], [-2.84, 3.25, 24.03], [-0.66, 4.04, 24.07], [1.54, 2.48, 24.06], [0.42, 3.26, 22.16], [0.49, 0.92, 22.19], [-1.78, 2.5, 22.21], [-3.03, 3.38, 20.17], [-0.81, 4.03, 20.49], [1.65, 2.49, 20.52]], "largest_force_eV_per_A": 0.015}, "run_times": ["structure search with the learned potential PET-MAD and D3 (180 atoms): 239 s on 16 vCPUs (Intel Xeon).", "r²SCAN+rVV10 relaxation of a slab in our DFT code, 3 runs (84 to 180 atoms): 73 to 333 s each on 16 vCPUs (AMD EPYC, Intel Xeon).", "r²SCAN+rVV10 single point of a slab in our DFT code, 3 runs (84 to 180 atoms): 85 to 396 s each on 16 vCPUs (Intel Xeon)."]}